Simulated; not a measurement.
{"reaction": "[Cr(H₂O)₆]³⁺ + C₂H₆O₇P₂²⁻ ⇌ [Cr(C₂H₆O₇P₂)(H₂O)₄]⁺ + 2 H₂O", "what": "Binding of C₂H₆O₇P₂²⁻, to give Cr(III) with 1 × 1-hydroxyethane-1,1-diphosphonate, at a net charge of +1", "ligand": {"name": "1-hydroxyethane-1,1-diphosphonate", "as_a_neutral_molecule": "C₂H₈O₇P₂", "SMILES_without_its_movable_protons,_and_with_its_donors_numbered": "[O-:1]P([O-:2])(=[O:3])C(C)([O-:7])P([O-:4])([O-:5])=[O:6]"}, "about": "An equilibrium in water at 25 °C and infinite dilution, of the sort that decides what wet etches, cleans and polishes dissolve and keep in solution. A complex here has one central atom, and is given in its lowest form found, with whatever number of bound waters that has. Ions and ligands are crossed to fill series, so many of these species would really precipitate, polymerise or react further, or form too slowly to be seen, and none of that is considered.", "series": ["Binding of C₂H₆O₇P₂²⁻, to give M(III) with 1 × 1-hydroxyethane-1,1-diphosphonate, at a net charge of +1", "Binding of L, with a charge of −2, to give Cr(III) with 1 × L, at a net charge of +1", "Binding of C₂H₆O₇P₂²⁻, to give Cr(III) with n × 1-hydroxyethane-1,1-diphosphonate, at a net charge of +3 − 2n"], "method": {"solvent": "There are two models of the water, both inside a continuum. The fuller one gives each solute 12 explicit outer waters, beyond any that are bound to its centre. The other has no outer waters. The continuum has no hydrogen bonds, and hydrates small or highly charged ions too weakly, so without outer waters a reaction that neutralises charge is often too favourable by many powers of ten.", "structures": "The learned potential OrbMol-v2, with a cheap continuum and corrections from DFT, searched the number of bound waters, the donors, the protons' places, the shape and the conformation. The lowest forms were then relaxed in B3LYP-D4 by PySCF, in C-PCM water with SMD's radii, with def2-SVP on H to F, def2-TZVP on heavier atoms (less the main groups' f functions), and diffuse functions on N, chalcogens and halogens. They were ranked by their free energy in ωB97M-V, the main method, less 8 kJ/mol for each bound water, which is our estimate of its gain from outer waters. The lowest was given outer waters, as were any close second and any likely form with one or two more bound waters, which may last only among outer ones. The lowest of those was then taken, by that method and the potential's vibrations, or by DFT's own where those were in doubt. It's used in every method. The model with no outer waters uses the form from which that cluster was begun, which needn't be its own lowest. Except under its clusters, a species is described below as it is with no outer waters.", "outer_waters": "The learned potential searched about 250 arrangements of the outer waters on that form, and B3LYP-D4 relaxed the whole of the likeliest cluster in which the solute keeps its protons and ligands. Its vibrations are from one-sided differences of DFT's forces, less the potential's estimate of their anharmonic error. A solute X has the chemical potential of X(H₂O)₁₂, less that of (H₂O)₁₂ at a twelfth of the liquid's concentration. One minimum so stands for the liquid's many arrangements. Bound waters may come off as it relaxes, which leaves more than 12 outer ones, and those further ones are subtracted at water's own chemical potential. The solute's conformation isn't searched again among the waters, so it may keep an inner hydrogen bond that they would really open. A free ligand, or an ion with only water's ligands, usually has the mean of two or three independent searches. Any CCSD(T) value with outer waters is ωB97M-V's, plus what CCSD(T) changes in the reaction without them, in which each proton is for this counted as H₃O⁺ less H₂O. There is none if a species has another form among the waters.", "free_energies": "All methods share the terms for nuclear motion: a rigid rotor with B3LYP-D4's unscaled harmonic vibrations, from differences of its forces, with Grimme's free-rotor entropy for modes under about 100 cm⁻¹. Small imaginary wavenumbers, which waters' nearly free turns often give, count as real. The terms include the spin's multiplicity and the symmetry number, which for a complex and its clusters is that of its donors on the nearest ideal polyhedron, halved if it's chiral and its ligand isn't. A linear complex has the whole molecule's, if that is larger. Other forms, conformers and orbital degeneracy aren't counted. Solutes are at 1 mol/L, and water is the pure liquid.", "open_forms": "Where one of the free ligand's lowest forms was closed by a hydrogen bond from an acidic OH, its open conformers were searched too, and the lowest was also given outer waters, unless it lay far higher.", "energies": "Final energies are single points by PySCF, in the def2-TZVPD basis with density fitting, in SMD's continuum of water at 25 °C, with SMD18's radii for Br and I and at least 2 Å for each metal. Elements past Kr have def2's scalar-relativistic core potentials, and there is no other relativity, no spin–orbit coupling and no counterpoise correction. The second continuum is C-PCM, with 1.2 times the van der Waals radii (1.32 Å for H, and at least 2.4 Å for metals) and no surface tensions. The values in a vacuum are on the same structures. There most ions with two or more negative charges don't bind their last electrons, which only the basis holds in. Open shells are unrestricted. Several fillings of the centre's open shell were tried where its levels lie close.", "water": "With outer waters, a water molecule's chemical potential is the step from (H₂O)₁₂ to (H₂O)₁₃, by the means of about 16 searches of each. Without them, it's that of one molecule in the continuum, at 55.34 mol/L.", "properties": "Charges, spins and Wiberg's bond orders are of ωB97M-V's orbitals in SMD, in intrinsic atomic orbitals that are built on the free atoms' Hartree–Fock orbitals. The frontier levels are that calculation's too, where the lowest empty one is often a diffuse state, and the dipole is about the centre of mass.", "tests": "Of 464 species that were searched again with twice the starts, 13 came out over 14 kJ/mol lower with outer waters, which is 2.5 powers of ten in a constant, and 13 as much higher. The largest fall was 25 kJ/mol. Of 925 searches of outer waters on ions that had several, 1 ended over 25 kJ/mol above their middle one, or the lower of two. Such a stray is left out, but wouldn't be noticed in a complex with a ligand, which nearly always has only one. In 189 reactions with no outer waters, ωB97M-V/def2-QZVPPD was 2.9 kJ/mol from the main method on average (4.2% of their free energies' mean size). In 189 reactions with no outer waters, ωB97M-V by Psi4 was 0.9 kJ/mol from the main method on average (1.3% of their free energies' mean size).", "runs": "The runs below include those on rival forms, whose warnings needn't apply to the forms that are used."}, "results": [{"model": "with 12 outer waters", "equation": "[Cr(H₂O)₆]³⁺ + C₂H₆O₇P₂²⁻ ⇌ [Cr(C₂H₆O₇P₂)(H₂O)₄]⁺ + 2 H₂O", "known_error": "Against 553 binding constants that were measured, or follow from measured constants, ωB97M-V's values with 12 outer waters were 2.5 powers of ten off on average (50% of their mean size), with a mean error of +1.8. The other methods' average misses were: PBE0-D3(BJ) 3.3, r²SCAN-D4 2.9, CCSD(T) 2.5 (on 131). Between like-charged cases that differ only in the ion or the ligand, the 2741 changes were off by 67% of their measured mean size, and 92% of the 1754 of a power of ten or more had the right sign. Within one oxidation state, the 2708 changes were off by 67% of their measured mean size, and 92% of the 1736 of a power of ten or more had the right sign. The check of ωB97M-V, whose marks were 2 powers of ten, 50% and 85%, was missed. For the 172 with a ligand that we class, like this one, as binding by two donors, the mean error was +2.3, with a standard deviation of 1.8. For the 22 with this case's charges, the mean error was +1.6, with a standard deviation of 1.7. For the 16 with this ion, the mean error was +0.8, with a standard deviation of 3.0. For the 5 with this ligand, the mean error was +2.5, with a standard deviation of 1.8.", "scatter": "Independent searches of one solute's outer waters scatter by about 6 kJ/mol, which here is a standard deviation of about 1.3 in the value.", "log₁₀ K of binding": {"ωB97M-V": 9.9, "PBE0-D3(BJ)": 11.2, "r²SCAN-D4": 9.3}, "agreement": "The 3 methods agree in sign, and span 1.9, or 19% of ωB97M-V's value. They share the structures and the model of the water, whose errors aren't in that spread."}, {"model": "with no outer waters", "equation": "[Cr(H₂O)₆]³⁺ + C₂H₆O₇P₂²⁻ ⇌ [Cr(C₂H₆O₇P₂)(H₂O)₄]⁺ + 2 H₂O", "known_error": "Against 553 binding constants that were measured, or follow from measured constants, ωB97M-V's values with no outer waters were 9.3 powers of ten off on average (185% of their mean size), with a mean error of +9.3. The other methods' average misses were: PBE0-D3(BJ) 10.0, r²SCAN-D4 10.1, LC-ωPBE-D3(BJ) 10.4, CCSD(T) 9.1 (on 188). Between like-charged cases that differ only in the ion or the ligand, the 2741 changes were off by 121% of their measured mean size, and 93% of the 1754 of a power of ten or more had the right sign. Within one oxidation state, the 2708 changes were off by 120% of their measured mean size, and 93% of the 1736 of a power of ten or more had the right sign. The check of ωB97M-V, whose marks were 2 powers of ten, 50% and 85%, was missed. For the 172 with a ligand that we class, like this one, as binding by two donors, the mean error was +9.8, with a standard deviation of 4.6. For the 22 with this case's charges, the mean error was +14.4, with a standard deviation of 6.3. For the 16 with this ion, the mean error was +14.1, with a standard deviation of 9.2. For the 5 with this ligand, the mean error was +17.5, with a standard deviation of 4.3.", "log₁₀ K of binding": {"ωB97M-V": 26.3, "PBE0-D3(BJ)": 28.0, "r²SCAN-D4": 26.9, "LC-ωPBE-D3(BJ)": 28.0}, "agreement": "The 4 methods agree in sign, and span 1.7, or 6% of ωB97M-V's value. They share the structures and the model of the water, whose errors aren't in that spread.", "in_another_continuum": {"ωB97M-V in C-PCM": 40.4}}], "free_energy's_parts_kJ_per_mol": {"ωB97M-V energy in a vacuum": -2456.3, "ωB97M-V SMD solvation": 2314.1, "B3LYP-D4 nuclear motion, with spin and symmetry": -7.9, "total with no outer waters": -150.1, "ωB97M-V change to the model with outer waters": 93.7, "total with 12 outer waters": -56.4}, "species": [{"species": "[Cr(H₂O)₆]³⁺", "spin": "quartet", "spins_tried": ["quartet"], "ωB97M-V_⟨S²⟩": 3.763, "coordination_number": 6, "shape": "octahedral", "bonds_to_the_centre": [{"donor": "H₂O", "B3LYP-D4_lengths_Å": [1.988, 1.991, 1.991, 1.993, 1.995, 1.996], "ωB97M-V_bond_orders": [0.37, 0.37, 0.37, 0.37, 0.36, 0.36]}], "ωB97M-V_charges_e": {"Cr": 1.64, "H₂O, on average": 0.23}, "ωB97M-V_spin_on_the_centre": 2.94, "most_positive_proton": {"on": "O", "ωB97M-V_charge_e": 0.457, "B3LYP-D4_bond_length_Å": 0.974}, "ωB97M-V_levels_eV": {"highest filled": -12.449, "lowest empty": -0.584}, "ωB97M-V_dipole_D": 4.31, "ωB97M-V_SMD_solvation_energy_kJ_per_mol": -1988.0, "B3LYP-D4_zero_point_energy_kJ_per_mol": 400.4, "symmetry_number": 24, "searched": {"relaxations by the learned potential": 264, "constitutions ranked by DFT": 5, "forms that DFT began to relax": 3}, "its_clusters_with_outer_waters": [{"hydrogen_bonds_given_to_the_outer_waters": 12, "hydrogen_bonds_taken_from_them": 3, "ωB97M-V_charge_on_them_e": 1.01, "B3LYP-D4_bonds_to_the_centre_Å": {"H₂O": [1.98, 1.987, 1.99, 2.017, 2.017, 2.024]}, "ωB97M-V_chemical_potential_less_that_with_no_outer_waters_kJ_per_mol": -96.3}, {"hydrogen_bonds_given_to_the_outer_waters": 12, "hydrogen_bonds_taken_from_them": 2, "ωB97M-V_charge_on_them_e": 1.02, "B3LYP-D4_bonds_to_the_centre_Å": {"H₂O": [1.986, 1.995, 1.997, 2.0, 2.007, 2.009]}, "ωB97M-V_chemical_potential_less_that_with_no_outer_waters_kJ_per_mol": -104.4}, {"hydrogen_bonds_given_to_the_outer_waters": 12, "hydrogen_bonds_taken_from_them": 2, "ωB97M-V_charge_on_them_e": 1.03, "B3LYP-D4_bonds_to_the_centre_Å": {"H₂O": [1.986, 1.988, 1.999, 2.001, 2.006, 2.012]}, "ωB97M-V_chemical_potential_less_that_with_no_outer_waters_kJ_per_mol": -103.5}]}, {"species": "C₂H₆O₇P₂²⁻", "spin": "singlet", "the_ligands'_movable_protons_are_on": {"phosphoryl O": 2, "alcohol O": 1}, "most_positive_proton": {"on": "O", "ωB97M-V_charge_e": 0.421, "B3LYP-D4_bond_length_Å": 0.972}, "ωB97M-V_most_negative_donor's_charge_e": -1.14, "ωB97M-V_levels_eV": {"highest filled": -9.209, "lowest empty": 0.97}, "ωB97M-V_dipole_D": 12.96, "ωB97M-V_SMD_solvation_energy_kJ_per_mol": -886.7, "B3LYP-D4_zero_point_energy_kJ_per_mol": 276.3, "symmetry_number": 1, "searched": {"relaxations by the learned potential": 528, "constitutions ranked by DFT": 3, "forms that DFT began to relax": 5}, "other_forms": [{"form": "C₂H₆O₇P₂²⁻", "spin": "singlet", "the_ligands'_movable_protons_are_on": {"phosphoryl O": 2, "alcohol O": 1}, "conformation": "closed by a hydrogen bond from an acidic OH to another of its oxygens", "free_energy_above_it_with_no_outer_waters_kJ_per_mol": {"ωB97M-V": -16.5, "PBE0-D3(BJ)": -21.4, "r²SCAN-D4": -20.1, "LC-ωPBE-D3(BJ)": -18.7}}], "forms_compared_with_outer_waters": {"about": "Each is from its own search, and as DFT left it. Their free energies are by ωB97M-V and the learned potential's vibrations, and are unsure by about 10 kJ/mol. ", "forms": [{"form": "C₂H₆O₇P₂²⁻", "spin": "singlet", "the_ligands'_movable_protons_are_on": {"phosphoryl O": 2, "alcohol O": 1}, "free_energy_kJ_per_mol": 0}, {"form": "C₂H₆O₇P₂²⁻", "spin": "singlet", "the_ligands'_movable_protons_are_on": {"phosphoryl O": 2, "alcohol O": 1}, "conformation": "closed by a hydrogen bond from an acidic OH to another of its oxygens", "free_energy_kJ_per_mol": 5}]}, "its_clusters_with_outer_waters": [{"hydrogen_bonds_given_to_the_outer_waters": 3, "hydrogen_bonds_taken_from_them": 12, "ωB97M-V_charge_on_them_e": -0.51, "ωB97M-V_chemical_potential_less_that_with_no_outer_waters_kJ_per_mol": -48.8}, {"hydrogen_bonds_given_to_the_outer_waters": 3, "hydrogen_bonds_taken_from_them": 10, "ωB97M-V_charge_on_them_e": -0.44, "ωB97M-V_chemical_potential_less_that_with_no_outer_waters_kJ_per_mol": -50.6}, {"hydrogen_bonds_given_to_the_outer_waters": 2, "hydrogen_bonds_taken_from_them": 11, "ωB97M-V_charge_on_them_e": -0.51, "ωB97M-V_chemical_potential_less_that_with_no_outer_waters_kJ_per_mol": -40.6}]}, {"species": "[Cr(C₂H₆O₇P₂)(H₂O)₄]⁺", "spin": "quartet", "spins_tried": ["quartet"], "ωB97M-V_⟨S²⟩": 3.764, "coordination_number": 6, "shape": "octahedral", "opposite_each_other": ["H₂O and H₂O", "H₂O and phosphoryl O of C₂H₆O₇P₂", "H₂O and phosphoryl O of C₂H₆O₇P₂"], "bonds_to_the_centre": [{"donor": "phosphoryl O of C₂H₆O₇P₂", "B3LYP-D4_lengths_Å": [1.915, 1.926], "ωB97M-V_bond_orders": [0.49, 0.48]}, {"donor": "H₂O", "B3LYP-D4_lengths_Å": [2.015, 2.024, 2.031, 2.044], "ωB97M-V_bond_orders": [0.35, 0.33, 0.31, 0.3]}], "ωB97M-V_charges_e": {"Cr": 1.56, "C₂H₆O₇P₂": -1.28, "H₂O, on average": 0.18}, "ωB97M-V_spin_on_the_centre": 2.9, "the_ligands'_movable_protons_are_on": {"phosphoryl O": 2, "alcohol O": 1}, "most_positive_proton": {"on": "O", "ωB97M-V_charge_e": 0.449, "B3LYP-D4_bond_length_Å": 0.973}, "ωB97M-V_levels_eV": {"highest filled": -10.166, "lowest empty": 0.092}, "ωB97M-V_dipole_D": 25.75, "ωB97M-V_SMD_solvation_energy_kJ_per_mol": -499.0, "B3LYP-D4_zero_point_energy_kJ_per_mol": 553.2, "symmetry_number": 2, "searched": {"relaxations by the learned potential": 616, "constitutions ranked by DFT": 64, "forms that DFT began to relax": 7}, "other_forms": [{"form": "[Cr(C₂H₆O₇P₂)(H₂O)₅]⁺", "spin": "quartet", "shape": "octahedral", "donors": {"phosphoryl O of C₂H₆O₇P₂": 1, "H₂O": 5}, "the_ligands'_movable_protons_are_on": {"phosphoryl O": 2, "alcohol O": 1}, "free_energy_above_it_with_no_outer_waters_kJ_per_mol": {"ωB97M-V": 41.1, "PBE0-D3(BJ)": 37.2, "r²SCAN-D4": 33.4, "LC-ωPBE-D3(BJ)": 43.6}}], "B3LYP-D4_harmonic_wavenumbers_cm⁻¹": "37i 47 79 89 118 118 134 164 168 171 173 176 189 195 206 218 225 233 249 257 262 281 304 310 331 334 362 383 395 404 410 414 426 445 454 464 470 481 516 524 548 567 593 651 704 711 715 728 786 861 877 924 977 998 1008 1034 1093 1110 1117 1131 1200 1230 1313 1386 1434 1442 1578 1580 1584 1635 3044 3131 3152 3263 3396 3715 3719 3722 3733 3737 3758 3788 3796 3797", "B3LYP-D4_atoms_Å": "Cr 0.000 0.000 0.000; O 1.338 -1.374 0.174; P 2.729 -1.498 -0.466; O 3.820 -0.671 0.121; O 3.138 -3.033 -0.405; C 2.534 -1.032 -2.242; C 3.779 -1.379 -3.055; O 1.377 -1.729 -2.740; P 2.174 0.789 -2.270; O 0.966 0.981 -1.331; O 3.452 1.464 -1.590; O 1.990 1.326 -3.641; H 3.955 -2.464 -3.027; H 3.635 -1.071 -4.102; H 4.665 -0.865 -2.660; O -0.903 -1.048 -1.466; O -1.084 -1.003 1.394; O -1.526 1.356 -0.107; O 0.828 1.156 1.440; H 2.431 -3.666 -0.624; H 1.357 -1.663 -3.710; H 3.766 0.942 -0.809; H -0.192 -1.409 -2.064; H -1.426 -1.809 -1.161; H -1.684 -0.496 1.968; H -0.600 -1.624 1.965; H -2.393 1.018 -0.393; H -1.687 1.895 0.686; H 1.046 0.709 2.277; H 1.634 1.628 1.164", "its_clusters_with_outer_waters": [{"hydrogen_bonds_given_to_the_outer_waters": 10, "hydrogen_bonds_taken_from_them": 7, "ωB97M-V_charge_on_them_e": 0.52, "B3LYP-D4_bonds_to_the_centre_Å": {"phosphoryl O of C₂H₆O₇P₂": [1.933, 1.969], "H₂O": [2.002, 2.01, 2.012, 2.017]}, "ωB97M-V_chemical_potential_less_that_with_no_outer_waters_kJ_per_mol": -72.4}], "the_first_cluster's_B3LYP-D4_atoms_Å": "Cr 0.000 0.000 0.000; O 1.577 -1.166 -0.178; P 2.903 -1.038 -0.948; O 4.014 -0.347 -0.228; O 3.371 -2.498 -1.328; C 2.515 -0.180 -2.548; C 3.749 -0.120 -3.449; O 1.461 -0.951 -3.158; P 1.835 1.515 -2.209; O 0.824 1.378 -1.077; O 3.020 2.430 -1.696; O 1.272 2.104 -3.472; H 4.082 -1.139 -3.691; H 3.507 0.402 -4.386; H 4.571 0.415 -2.955; O -0.777 -0.832 -1.646; O -0.916 -1.364 1.170; O -1.664 1.124 0.097; O 0.782 0.934 1.601; H 2.680 -3.063 -1.802; H 1.236 -0.590 -4.059; H 3.162 2.379 -0.704; H -0.069 -1.051 -2.299; H -1.404 -1.605 -1.542; H -1.338 -0.988 1.990; H -0.295 -2.062 1.499; H -2.499 0.661 -0.199; H -1.866 1.561 0.978; H 0.908 0.372 2.414; H 1.664 1.349 1.403; O 0.733 0.278 -5.444; H 0.797 1.086 -4.886; H -0.214 0.160 -5.614; O -2.708 -2.602 -1.329; H -3.283 -1.846 -1.063; H -2.598 -3.134 -0.526; O 1.542 -3.723 -2.754; H 0.761 -4.002 -2.250; H 1.309 -2.842 -3.118; O 1.011 -0.687 3.728; H 1.214 -1.545 3.288; H 1.692 -0.550 4.404; O -3.469 0.786 -3.384; H -2.710 1.399 -3.213; H -3.104 0.075 -3.932; O -3.820 -0.131 -0.870; H -4.696 0.105 -0.529; H -3.788 0.200 -1.810; O 1.209 -2.806 2.002; H 1.421 -3.752 2.008; H 1.620 -2.425 1.196; O -1.501 2.519 -2.634; H -1.389 2.206 -1.717; H -0.611 2.417 -3.028; O -1.687 -0.328 3.524; H -2.272 -0.804 4.133; H -0.769 -0.452 3.861; O -2.263 2.129 2.462; H -1.633 2.798 2.771; H -2.061 1.317 2.985; O 2.927 3.325 -5.343; H 2.803 2.807 -6.152; H 2.351 2.884 -4.679; O 3.219 1.915 0.907; H 3.644 1.051 0.656; H 3.816 2.360 1.527"}], "run_times": ["a search by a learned potential (OrbMol-v2, with a cheap continuum), with single points by B3LYP-D4 in C-PCM water in PySCF, 2 runs (3 to 19 atoms): 18 to 192 s each on 8 vCPUs (AMD EPYC).", "relaxation of the likeliest forms by B3LYP-D4 in C-PCM water, in PySCF, 3 runs (17 to 19 atoms): 205 to 407 s each on 8 vCPUs (AMD EPYC).", "a search by a learned potential (OrbMol-v2, with a cheap continuum), with single points and forces by B3LYP-D4 in C-PCM water in PySCF (19 atoms): 285 s on 8 vCPUs (AMD EPYC).", "relaxation of the likeliest forms by B3LYP-D4 in C-PCM water, in PySCF (3 atoms): 17 s on 4 vCPUs (AMD EPYC).", "vibrations by B3LYP-D4 in C-PCM water, in PySCF (3 atoms): 5 s on 4 vCPUs (AMD EPYC).", "def2-TZVPD single points in PySCF, in four functionals in SMD water, and in ωB97M-V also in C-PCM and a vacuum, 9 runs (3 to 19 atoms): 11 to 579 s each on 4 vCPUs (AMD EPYC).", "vibrations by B3LYP-D4 in C-PCM water, in PySCF, 3 runs (17 to 19 atoms): 278 to 349 s each on 16 vCPUs (AMD EPYC).", "a search of outer waters by a learned potential (OrbMol-v2, with a cheap continuum), 10 runs (53 to 66 atoms): 605 to 1,403 s each on 32 vCPUs (AMD EPYC, Intel Xeon).", "relaxation with outer waters by B3LYP-D4 in C-PCM water, in PySCF, 9 runs (53 to 55 atoms): 677 to 1,436 s each on 16 vCPUs (AMD EPYC, Intel Xeon).", "vibrations with outer waters by B3LYP-D4 in C-PCM water, in PySCF, 22 runs (53 to 66 atoms): 1,763 to 4,487 s each on 32 vCPUs (AMD EPYC, Intel Xeon).", "def2-TZVPD single points in PySCF, in three functionals in SMD water, 3 runs (55 atoms): 1,394 to 2,023 s each on 16 vCPUs (AMD EPYC, Intel Xeon).", "a search by a learned potential (OrbMol-v2, with a cheap continuum), with single points by B3LYP-D4 in C-PCM water in PySCF (17 atoms): 123 s on 16 vCPUs (AMD EPYC).", "a search by a learned potential (OrbMol-v2, with a cheap continuum), with single points and forces by B3LYP-D4 in C-PCM water in PySCF, 3 runs (17 to 33 atoms): 117 to 2,116 s each on 16 vCPUs (AMD EPYC, Intel Xeon).", "def2-TZVPD single points in PySCF, in three functionals in SMD water, 6 runs (53 atoms): 619 to 843 s each on 32 vCPUs (AMD EPYC, Intel Xeon).", "relaxation of the likeliest forms by B3LYP-D4 in C-PCM water, in PySCF (33 atoms): 2,783 s on 16 vCPUs (Intel Xeon).", "def2-TZVPD single points in PySCF, in four functionals in SMD water, and in ωB97M-V also in C-PCM and a vacuum, 3 runs (30 to 33 atoms): 1,784 to 1,987 s each on 8 vCPUs (AMD EPYC).", "vibrations by B3LYP-D4 in C-PCM water, in PySCF, 3 runs (30 to 33 atoms): 968 to 1,672 s each on 32 vCPUs (AMD EPYC).", "relaxation with outer waters by B3LYP-D4 in C-PCM water, in PySCF (66 atoms): 2,403 s on 32 vCPUs (Intel Xeon).", "def2-TZVPD single points in PySCF, in three functionals in SMD water (66 atoms): 1,695 s on 60 vCPUs (Intel Xeon)."]}